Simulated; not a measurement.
{"formula": "Rb2CaTa2O7", "space_group": "I4/mmm", "property": "orbital make-up of the electronic states", "method": {"name": "r²SCAN, with Löwdin's projections of the states", "program": "our DFT code", "known_error": "In our tests on 61 crystals, our DFT code and VASP agreed within 0.05 eV on a centre and 1 point on a share nine times in ten, but another choice of orbitals often changes a share by 10 to 60% of itself, and typically moves a centre by 0.1 eV, or by 0.3 for an early metal's d and 0.7 for a metal's p."}, "notes": ["Our DFT code projects the states on free atoms' orbitals, made orthogonal by Löwdin's method, and our own script averages over energy, so counts and shares are approximate.", "A shell's centre is the mean energy of the middle 80% of its filled states, over all its element's atoms, and its marks are the means around their 10% and 90% points. Its count includes its share of the bonds, so a formally empty shell has one too.", "What a shell has below the lowest energy that is counted, as in the 2s bands of N, O and F, is left out, so its count can be short.", "Energies are from the valence-band top, and states are counted down to −12 eV, or −17 for Rb 4p. A shell may have gaps between its marks, so its centre is a mean and needn't be a level. Weight in a distant band can pull a mark far out, and the centre too.", "The shares of the highest filled and the lowest empty state are means over any states that are degenerate with them. Those within 0.3 eV can differ, since a flatter band nearby can outweigh that state.", "The rest of the states lies in shells that aren't named, such as most elements' outer s, or in no orbital, as between the atoms. Most metals' empty p shells aren't projected on, so their neighbours' counts and shares take in part of that weight.", "The empty d shell of Ca is projected on for the shares, and not for the counts.", "The d shell of Ca is wide enough to take in part of the neighbours' states, so its weight in the filled states can be too high.", "These states are calculated without spin–orbit coupling, which would split Rb 4p and Ta 5d.", "The remaining notes are on the crystal's structure and ground state.", "The gap in r²SCAN is typically 20 to 30% too narrow, by our tests."], "structure": {"cell": {"a": 3.978, "c": 22.475}, "sites": [["Rb", "4e", 0, 0, 0.193], ["Ca", "2a", 0, 0, 0], ["Ta", "4e", 0, 0, 0.4088], ["O", "2b", 0, 0, 0.5], ["O", "4e", 0, 0, 0.326], ["O", "8g", 0, 0.5, 0.0817]], "relaxed_in": "r²SCAN", "starting_structure": "a calculated one, made by putting other elements into a structure from the Materials Project or the Crystallography Open Database and relaxing it with the learned potential PET-OMat"}, "values": {"filled_shells": {"Rb 4p": {"electrons_per_atom": 6.0, "centre_eV": -9.39, "lower_mark_eV": -9.7, "upper_mark_eV": -9.1}, "Ta 5d": {"electrons_per_atom": 2.4, "centre_eV": -3.74, "lower_mark_eV": -5.3, "upper_mark_eV": -1.9}, "O 2p": {"electrons_per_atom": 5.0, "centre_eV": -2.24, "lower_mark_eV": -4.7, "upper_mark_eV": -0.6}}, "shares_within_0.3_eV_of_the_valence_band_top_percent": {"O 2p": 97, "Ca 3d": 1, "the rest": 1}, "shares_within_0.3_eV_of_the_conduction_band_bottom_percent": {"Ta 5d": 94, "O 2p": 3, "Ca 3d": 3, "the rest": 1}, "shares_of_the_highest_filled_state_percent": {"O 2p": 98, "the rest": 1}, "shares_of_the_lowest_empty_state_percent": {"Ta 5d": 95, "Ca 3d": 4}}, "ground_state": {"method": "r²SCAN", "program": "our DFT code", "energy_above_hull_meV_per_atom": 0, "magnetic_order": "none"}, "notes_on_the_results": {"notes": ["The highest energy at which Rb 4p holds most of the states is −9.08 eV, and the next band begins 3.40 eV above that."]}, "run_times": {"this_property": ["Our DFT code, r²SCAN single point with density of states, 2 runs (12 atoms, 7×7×7 k-mesh, 14×14×14 k-mesh for the density of states): 10 s each on 16 vCPUs (AMD EPYC).", "Of these, the runs added for the analysis of the shells (methods run: r²SCAN) used 2.7 vCPU-minutes.", "Of these, the runs added for the analysis of the band edges (methods run: r²SCAN) used 2.7 vCPU-minutes.", "A calculation may also rest on runs that weren't added for it."]}}